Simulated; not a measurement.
{"formula": "C9H12Br2CuN4O3", "space_group": "P-1", "property": "Bader charges", "method": {"name": "r²SCAN+rVV10, with Bader's analysis of the density", "program": "our DFT code", "known_error": "In our tests on over 100 crystals, our DFT code's and VASP's mean charges of an element differed by 0.01 e in the median, and by about 0.3 e at most, in perchlorates, where our DFT code's match a calculation with all the electrons."}, "notes": ["Sites are numbered by element in the order of the structure's list, and are given only where an element's atoms differ by 0.05 e or more.", "A Bader charge is not an oxidation state: in a salt it's usually smaller, and in an alloy it also counts how the atoms share the space.", "Our own script averages the atoms' charges, and gives any maximum of the density on a bond between two like atoms of a non-metal or metalloid to those atoms.", "The remaining notes are on the crystal's structure and ground state.", "r²SCAN binds monovalent Cu in oxides too weakly against divalent Cu and the metal, by about 0.1 eV for each Cu atom in our test against measurement. So it makes Cu₂O unstable against CuO and Cu, though the real one is stable. r²SCAN binds monovalent Cu in halides too weakly against divalent Cu and the metal, by 0.3 to 0.5 eV for each Cu atom in our tests against measurement. So it makes the real CuCl, CuBr and CuI unstable, and halides with less Cu too stable.", "Without a U, the gap in r²SCAN+rVV10 of a compound with moments on an open d shell can be several times too narrow.", "r²SCAN+rVV10 can choose the wrong magnetic order, or give one to a crystal that really has none."], "caution": "The crystal's structure or ground state is in some doubt; see the notes after the results.", "values": {"mean_charges_e": {"Cu": 1.1, "C": 0.54, "O": -1.18, "N": -1.1, "H": 0.27, "Br": -0.65}, "charges_of_unlike_sites_e": {"C1": 0.81, "C2": 0.54, "C3": 2.02, "C4": -0.01, "C5": 0.63, "C6": -0.01, "C7": 0.45, "C8": 0.03, "C9": 0.46, "O1": -1.17, "O2": -1.21, "O3": -1.16, "N1": -0.82, "N2": -0.87, "N3": -1.32, "N4": -1.37, "H1": 0.49, "H2": 0.5, "H3": 0.54, "H4": 0.07, "H5": 0.48, "H6": 0.06, "H7": 0.09, "H8": 0.09, "H9": 0.16, "H10": 0.09, "H11": 0.6, "H12": 0.06, "Br1": -0.69, "Br2": -0.61}, "mean_basin_volumes_Å3": {"Cu": 11.2, "C": 8.1, "O": 15.1, "N": 13.0, "H": 4.6, "Br": 39.9}}, "structure": {"cell": {"a": 7.5, "b": 8.684, "c": 10.546, "alpha": 95.03, "beta": 97.17, "gamma": 108.29}, "sites": [["Cu", "2i", 0.228, 0.2323, 0.1845], ["C", "2i", 0.0219, 0.9603, 0.3028], ["C", "2i", 0.0284, 0.8578, 0.4007], ["C", "2i", 0.0957, 0.3409, 0.9705], ["C", "2i", 0.1559, 0.0705, 0.7791], ["C", "2i", 0.1746, 0.9786, 0.8841], ["C", "2i", 0.2089, 0.875, 0.4845], ["C", "2i", 0.3012, 0.2888, 0.6602], ["C", "2i", 0.3174, 0.1989, 0.7593], ["C", "2i", 0.4932, 0.754, 0.1552], ["O", "2i", 0.1811, 0.0707, 0.2969], ["O", "2i", 0.252, 0.3676, 0.043], ["O", "2i", 0.3774, 0.8499, 0.1921], ["N", "2i", 0.0344, 0.86, 0.9088], ["N", "2i", 0.0622, 0.7796, 0.0097], ["N", "2i", 0.0784, 0.426, 0.874], ["N", "2i", 0.1312, 0.2573, 0.5853], ["H", "2i", 0.0457, 0.5899, 0.1853], ["H", "2i", 0.1273, 0.3277, 0.5108], ["H", "2i", 0.1906, 0.816, 0.0739], ["H", "2i", 0.1855, 0.8003, 0.5624], ["H", "2i", 0.1959, 0.5147, 0.8579], ["H", "2i", 0.284, 1.0033, 0.5227], ["H", "2i", 0.3019, 0.8357, 0.4264], ["H", "2i", 0.3118, 0.011, 0.9461], ["H", "2i", 0.4189, 0.3869, 0.6381], ["H", "2i", 0.4125, 0.6283, 0.1638], ["H", "2i", 0.4502, 0.9669, 0.209], ["H", "2i", 0.4903, 0.2408, 0.946], ["Br", "2i", 0.1924, 0.4668, 0.3485], ["Br", "2i", 0.4366, 0.7465, 0.789]], "relaxed_in": "r²SCAN+rVV10", "starting_structure": "a measured one from the Crystallography Open Database"}, "ground_state": {"method": "r²SCAN+rVV10", "program": "our DFT code", "energy_above_hull_meV_per_atom": 213, "magnetic_order": "antiferromagnetic", "kind_of_order_is_decided_in_this_method": false}, "notes_on_the_results": {"notes": ["The remaining notes are on the crystal's structure and ground state.", "The magnetic order is undecided, since the lowest states are too close to rank with confidence."]}, "run_times": {"this_property": ["Our DFT code, r²SCAN+rVV10 single point with Bader charges (62 atoms, 60 k-points, spin-polarised): 6.0 min on 16 vCPUs (Intel Xeon)."]}}